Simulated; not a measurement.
{"material": "TiRe on α-Ga₂O₃(0001)", "family": "contacts to zinc oxide and gallium oxide", "design": {"semiconductor": "alpha-Ga2O3", "face": "(0001)", "contact": "TiRe"}, "name": "TiRe on α-Ga₂O₃(0001)", "semiconductor": "alpha-Ga2O3", "semiconductor_face": "(0001)", "contact": "TiRe", "contact_structure": "relaxed from COD 1523516", "contact_space_group": "Pm-3m", "spin": "none, so any magnetic order is left out", "terminating_element": null, "segregated_element": null, "method": "Periodic cells of alternating semiconductor and contact, each with two interfaces and its own orientation of the contact, which takes the strain. The learned potential PET-MAD chose each cell's endings and arrangement. Our DFT code then relaxed all but the semiconductor's middle in r²SCAN (PAW, 480 eV). A barrier joins r²SCAN's Fermi level to the bulk's HSE06 band edges through the electrostatic potential in that middle, with spin–orbit coupling in the valence edge. It and the interface energy are means of the cell's two interfaces. The interface energy is against the bulk semiconductor and the strained contact, whose strain energy is the learned potential's, at the chemical potentials given, which are in the middle of any range that is left free, and against the pure element for any added atoms. That with no reservoir has each cell at the potentials that favour it least, of those that the two crystals allow. A relaxation has settled once its forces are under 0.12 eV/Å and the next step promises under 0.03 eV, or once they are under 0.35 eV/Å and two steps have gained under 0.03 eV.", "check_against_measurements": {"summary": "This method failed its comparison with measurements on such contacts. Against published electron barriers of 28 contacts on ZnO and β-Ga₂O₃, it was 0.57 eV off (root mean square), and 0.28 eV too low on average. The difference between two contacts was 0.75 eV off, which is worse than the 0.25 eV of predicting none, as it makes barriers vary with the metal far more than measured ones do. Compounds and interface energies are unchecked. That comparison came before the search was made to favour stoichiometric faces, and a rerun of most of its cases was still worse than predicting none. The calculated gaps of ZnO and β-Ga₂O₃ are only 2.50 and 4.19 eV, against a measured 3.35 (as quoted in Allen's thesis, University of Canterbury, 2008) and 4.88 (as quoted by Mock et al., Physical Review B 96, 245205, 2017), so hole barriers are probably too low. So these values are this method's, and aren't known to be a real contact's.", "properties": {}}, "notes": ["every interface is clean and at 0 K; the search lets the outer 3 to 4 Å of each crystal mix, which for a reactive metal can take up most or all of the contact, as that may be only 11 Å thick", "the search is short and can miss the lowest arrangement, and the barriers have no image lowering or band bending", "the k-mesh is shifted to leave out the zone's centre, so states at a band's very edge aren't sampled; a negative barrier means that the Fermi level lies in the band, and its size is rough", "VASP supplied the band edges' small steps from the k-mesh to the true extrema, and the spin–orbit shift", "in choosing the cells, any more or less O than a stoichiometric face has was priced at whichever end of the semiconductor's range of chemical potentials favours it least"], "caution": "Some of these results are doubtful; see the notes after them.", "electron_barrier_eV": -0.22, "hole_barrier_eV": 4.84, "hse06_band_gap_eV": 4.62, "interface_energy_J_per_m2": -0.59, "interface_energy_with_no_reservoir_J_per_m2": 1.29, "values_are": "means over the cells", "cells_without_a_result": 0, "barrier_standard_error_eV": 0.27, "barrier_standard_error_is": "from the 0.27 eV by which such a contact's cells usually scatter", "chemical_potentials_against_the_elements_eV": {"Ga": -2.59, "O": -1.72, "Ti": -0.44, "Re": -0.44}, "cells": [{"contact_face": "(111)", "contact_strains_percent": [-1.7, -1.7], "area_angstrom2": 64.5, "formula": "Ga56O91Re24Ti31", "electron_barrier_eV": -0.22, "hole_barrier_eV": 4.84, "interface_energy_J_per_m2": -0.59, "depth_of_the_deepest_atom_whose_bonding_differs_from_the_bulks_angstrom": 5.1, "k_mesh": [4, 4, 1], "largest_force_eV_per_angstrom": 0.084, "relaxation_settled": true, "thickest_mixed_layer_angstrom": 1.2, "contact_atoms": 55, "contact_atoms_over_3.6_angstrom_from_the_semiconductors": 29, "structure_from_the_learned_potential": {"lattice_angstrom": [[0.0, 8.633, 0.0], [-7.476, -4.317, 0.0], [-1.118, 2.518, 35.356]], "species": ["Re", "Re", "Re", "Re", "Ti", "Ti", "Ti", "Ti", "Re", "Re", "Re", "Re", "O", "Ti", "O", "Ti", "Ti", "Ti", "Ti", "O", "O", "O", "O", "O", "O", "O", "O", "Ga", "Ga", "Ga", "Ga", "Ga", "Ga", "O", "O", "O", "O", "O", "O", "O", "O", "O", "Ga", "Ga", "Ga", "Ga", "Ga", "Ga", "O", "O", "O", "O", "O", "O", "O", "O", "O", "Ga", "Ga", "Ga", "Ga", "Ga", "Ga", "O", "O", "O", "O", "O", "O", "O", "O", "O", "Ga", "Ga", "Ga", "Ga", "Ga", "Ga", "O", "O", "O", "O", "O", "O", "O", "O", "O", "Ga", "Ga", "Ga", "Ga", "Ga", "Ga", "O", "O", "O", "O", "O", "O", "O", "O", "O", "Ga", "Ga", "Ga", "Ga", "Ga", "Ga", "O", "O", "O", "O", "O", "O", "O", "O", "O", "Ga", "Ga", "Ga", "Ga", "Ga", "Ga", "O", "O", "O", "O", "O", "O", "O", "O", "O", "Ga", "Ga", "Ga", "Ga", "Ga", "Ga", "O", "O", "O", "O", "O", "O", "O", "O", "O", "Ga", "Ga", "Ga", "Ga", "Ga", "Ga", "O", "O", "O", "O", "O", "O", "O", "Ti", "O", "Ti", "O", "Ga", "Ga", "Ti", "Ti", "Ti", "Ti", "Re", "Re", "Re", "Re", "Ti", "Ti", "Ti", "Ti", "Re", "Re", "Re", "Re", "Ti", "Ti", "Ti", "Ti", "Re", "Re", "Re", "Re", "Ti", "Ti", "Ti", "Ti", "Re", "Re", "Re", "Re", "Ti", "Ti", "Ti", "Ti"], "cartesian_positions_angstrom": [[-5.052, -1.541, -13.509], [-1.221, 4.992, -13.46], [-1.294, 0.726, -13.428], [-5.039, 2.827, -13.375], [-3.783, 0.735, -12.688], [-3.776, 4.899, -12.644], [0.01, 2.808, -12.504], [-0.032, 7.217, -12.468], [-2.651, -1.535, -11.968], [-6.156, 0.57, -11.601], [-6.239, 4.966, -11.56], [-2.437, 2.864, -11.581], [-3.971, -0.185, -10.923], [-1.178, 5.224, -10.853], [-1.04, 7.257, -10.565], [-4.69, -2.049, -10.506], [-4.935, 2.833, -10.438], [-2.07, 0.412, -10.385], [-0.065, 2.831, -9.722], [-6.028, 4.228, -9.585], [-3.199, 2.924, -9.511], [-5.811, 1.325, -9.525], [-3.686, 5.706, -9.008], [-0.84, 1.251, -8.968], [-0.874, 4.569, -8.958], [-5.752, -1.403, -8.901], [-3.094, 0.225, -8.743], [-2.69, 4.283, -8.264], [-4.9, 0.208, -8.255], [-7.203, 4.329, -8.112], [-4.854, -2.696, -7.525], [-0.096, 5.588, -7.509], [-2.383, 1.324, -7.432], [-6.653, 2.842, -7.09], [-1.712, 2.971, -6.856], [-4.043, 4.284, -6.822], [-6.585, -3.02, -6.796], [-4.217, 1.376, -6.784], [-1.808, 5.633, -6.771], [-6.474, -0.013, -6.781], [-1.339, -0.077, -6.69], [-4.158, -1.21, -6.682], [0.026, 2.878, -5.91], [-2.459, -1.443, -5.873], [-5.003, 2.873, -5.928], [-4.962, 0.004, -5.319], [-7.509, -4.288, -5.213], [-2.503, 4.311, -5.334], [-3.214, -0.109, -4.512], [-0.764, 1.604, -4.529], [-3.469, 2.874, -4.535], [-5.755, 4.179, -4.572], [-3.258, 5.874, -4.515], [-5.961, -1.445, -4.526], [-0.754, 4.196, -4.557], [-5.757, 1.576, -4.553], [-0.954, 7.17, -4.51], [-2.492, 1.439, -3.657], [-4.984, -2.878, -3.657], [0.0, 5.755, -3.657], [0.0, 2.878, -3.064], [-2.492, -1.439, -3.064], [-4.984, 2.878, -3.064], [-6.72, 0.128, -2.24], [-1.736, 2.75, -2.24], [-6.498, -2.878, -2.24], [-1.736, 0.128, -2.24], [-4.228, -1.567, -2.24], [-1.513, 5.755, -2.24], [-4.228, 4.445, -2.24], [-6.72, 2.75, -2.24], [-4.005, 1.439, -2.24], [-4.984, 0.0, -1.417], [-7.476, -4.316, -1.417], [-2.492, 4.316, -1.417], [-2.492, 1.439, -0.823], [-4.984, 5.755, -0.823], [-7.476, 1.439, -0.823], [-0.757, 1.311, 0.0], [-5.741, -1.311, 0.0], [-0.979, 4.316, 0.0], [-3.249, 5.627, 0.0], [-0.757, 7.322, 0.0], [-3.471, 0.0, 0.0], [-5.741, 1.311, 0.0], [-3.249, 3.006, 0.0], [-5.963, 4.316, 0.0], [0.0, 2.878, 0.823], [-2.492, -1.439, 0.823], [-4.984, 2.878, 0.823], [-4.984, 0.0, 1.417], [-7.476, -4.316, 1.417], [-2.492, 4.316, 1.417], [-4.228, 1.567, 2.24], [-6.72, -0.128, 2.24], [-4.005, -1.439, 2.24], [-6.72, -2.75, 2.24], [-1.736, -0.128, 2.24], [-6.498, 2.878, 2.24], [-1.736, 5.884, 2.24], [-4.228, 4.188, 2.24], [-1.513, 2.878, 2.24], [-2.492, 1.439, 3.064], [-4.984, -2.878, 3.064], [0.0, 5.755, 3.064], [0.0, 2.878, 3.657], [-2.492, -1.439, 3.657], [-4.984, 2.878, 3.657], [-5.758, -1.582, 4.524], [-3.24, 0.122, 4.536], [-5.95, 1.447, 4.526], [-0.762, 7.07, 4.53], [-5.75, 4.432, 4.538], [-0.972, 1.449, 4.553], [-3.246, 2.753, 4.53], [-0.743, 4.432, 4.516], [-3.478, 5.769, 4.519], [-4.986, -0.013, 5.281], [-7.484, -4.318, 5.337], [-2.489, 4.333, 5.268], [-2.495, 1.449, 5.899], [-5.011, -2.908, 5.882], [0.034, 5.769, 5.884], [-1.696, 5.589, 6.704], [-4.272, -1.314, 6.748], [-4.014, 4.312, 6.777], [-1.509, 0.001, 6.798], [-6.491, 0.021, 6.768], [-4.206, 1.346, 6.796], [-6.74, 3.01, 6.824], [-6.706, -3.018, 6.866], [-1.716, 2.954, 6.852], [-2.503, 7.154, 7.385], [-7.443, -1.415, 7.56], [-4.998, 2.9, 7.615], [-4.986, 0.056, 8.11], [-2.422, 4.29, 8.114], [-0.058, 8.579, 8.236], [-3.206, 5.883, 8.796], [-3.236, -0.11, 8.939], [-6.026, -1.39, 9.016], [-5.696, 1.57, 9.027], [-0.982, 7.089, 9.105], [-5.779, 4.182, 9.129], [-0.77, 4.192, 9.097], [-3.505, 3.032, 9.132], [-0.793, 1.44, 9.253], [-4.975, -2.851, 9.4], [-2.624, 1.53, 9.77], [-7.354, 1.404, 9.941], [-2.612, -1.422, 10.166], [-7.45, -1.41, 10.496], [-4.973, 2.754, 10.617], [-4.206, -2.12, 10.941], [-3.942, 1.234, 11.128], [-6.741, 2.716, 11.224], [-6.926, 0.115, 11.387], [-1.662, 2.607, 11.434], [-1.925, -0.698, 11.694], [-6.704, -2.853, 11.761], [-1.032, 0.938, 12.072], [-4.236, 3.661, 12.204], [-4.12, 5.529, 12.512], [-2.318, 5.422, 12.875], [-3.827, 0.948, 13.014], [-7.088, 2.934, 13.083], [-6.416, 0.399, 13.245], [-2.338, 3.32, 13.389], [-2.303, -1.228, 13.651], [-6.365, -3.068, 13.765], [-4.851, 3.219, 14.307], [-4.849, -1.165, 14.528], [-1.244, 1.023, 14.55], [-1.051, 5.331, 14.567], [-3.685, 5.333, 15.489], [-3.693, 1.052, 15.516], [-7.424, -1.11, 15.531], [-7.347, 3.192, 15.57], [-2.428, 3.2, 16.261], [-6.138, 1.025, 16.315], [-2.39, -1.128, 16.356], [-6.148, -3.277, 16.374], [-4.906, -1.117, 17.313], [-1.178, 1.046, 17.324], [-4.889, 3.183, 17.272], [-1.147, 5.339, 17.303], [-3.654, 1.041, 18.185], [-7.397, -1.135, 18.221], [-3.647, 5.349, 18.19], [-7.381, 3.194, 18.218], [-6.145, -3.282, 19.131], [-2.391, -1.128, 19.132], [-6.153, 1.022, 19.116], [-2.401, 3.203, 19.108], [-4.892, -1.142, 20.031], [-1.152, 1.035, 20.076], [-4.9, 3.201, 19.988], [-1.151, 5.351, 20.066], [-7.367, 3.201, 20.966], [-3.629, 5.352, 20.944], [-7.404, -1.148, 20.958], [-3.649, 1.041, 20.87]]}, "structure_relaxed_in_r2scan": {"lattice_angstrom": [[0.0, 8.633, 0.0], [-7.476, -4.317, 0.0], [-1.088, 2.579, 35.329]], "species": ["Re", "Re", "Re", "Re", "Ti", "Ti", "Ti", "Ti", "Re", "Re", "Re", "Re", "O", "Ti", "O", "Ti", "Ti", "Ti", "Ti", "O", "O", "O", "O", "O", "O", "O", "O", "Ga", "Ga", "Ga", "Ga", "Ga", "Ga", "O", "O", "O", "O", "O", "O", "O", "O", "O", "Ga", "Ga", "Ga", "Ga", "Ga", "Ga", "O", "O", "O", "O", "O", "O", "O", "O", "O", "Ga", "Ga", "Ga", "Ga", "Ga", "Ga", "O", "O", "O", "O", "O", "O", "O", "O", "O", "Ga", "Ga", "Ga", "Ga", "Ga", "Ga", "O", "O", "O", "O", "O", "O", "O", "O", "O", "Ga", "Ga", "Ga", "Ga", "Ga", "Ga", "O", "O", "O", "O", "O", "O", "O", "O", "O", "Ga", "Ga", "Ga", "Ga", "Ga", "Ga", "O", "O", "O", "O", "O", "O", "O", "O", "O", "Ga", "Ga", "Ga", "Ga", "Ga", "Ga", "O", "O", "O", "O", "O", "O", "O", "O", "O", "Ga", "Ga", "Ga", "Ga", "Ga", "Ga", "O", "O", "O", "O", "O", "O", "O", "O", "O", "Ga", "Ga", "Ga", "Ga", "Ga", "Ga", "O", "O", "O", "O", "O", "O", "O", "Ti", "O", "Ti", "O", "Ga", "Ga", "Ti", "Ti", "Ti", "Ti", "Re", "Re", "Re", "Re", "Ti", "Ti", "Ti", "Ti", "Re", "Re", "Re", "Re", "Ti", "Ti", "Ti", "Ti", "Re", "Re", "Re", "Re", "Ti", "Ti", "Ti", "Ti", "Re", "Re", "Re", "Re", "Ti", "Ti", "Ti", "Ti"], "cartesian_positions_angstrom": [[-5.12, -1.591, -13.457], [-1.282, 4.912, -13.445], [-1.332, 0.645, -13.417], [-5.079, 2.77, -13.382], [-3.814, 0.683, -12.643], [-3.84, 4.85, -12.621], [-0.078, 2.745, -12.455], [-0.037, 7.163, -12.496], [-2.645, -1.604, -11.946], [-6.223, 0.52, -11.583], [-6.319, 4.91, -11.526], [-2.544, 2.857, -11.52], [-3.887, -0.244, -10.883], [-1.162, 5.196, -10.87], [-1.05, 7.267, -10.55], [-4.8, -2.013, -10.569], [-5.041, 2.81, -10.414], [-1.998, 0.445, -10.408], [-0.065, 2.871, -9.674], [-6.077, 4.228, -9.541], [-3.283, 2.958, -9.504], [-5.892, 1.318, -9.407], [-3.744, 5.755, -8.982], [-0.865, 1.304, -8.907], [-0.931, 4.554, -8.938], [-5.765, -1.399, -8.845], [-3.072, 0.27, -8.734], [-2.754, 4.338, -8.314], [-4.859, 0.203, -8.28], [-7.253, 4.323, -8.094], [-4.889, -2.673, -7.523], [-0.05, 5.599, -7.566], [-2.382, 1.36, -7.433], [-6.681, 2.884, -6.97], [-1.714, 2.972, -6.772], [-4.033, 4.303, -6.788], [-6.605, -3.025, -6.748], [-4.226, 1.371, -6.747], [-1.766, 5.646, -6.745], [-6.495, -0.004, -6.717], [-1.368, -0.051, -6.65], [-4.164, -1.219, -6.642], [0.022, 2.882, -5.894], [-2.453, -1.448, -5.881], [-4.996, 2.883, -5.926], [-4.968, 0.013, -5.331], [-7.494, -4.296, -5.236], [-2.49, 4.311, -5.367], [-3.227, -0.113, -4.472], [-0.748, 1.587, -4.483], [-3.468, 2.885, -4.499], [-5.751, 4.178, -4.524], [-3.246, 5.867, -4.484], [-5.961, -1.438, -4.486], [-0.761, 4.19, -4.501], [-5.747, 1.58, -4.505], [-0.956, 7.187, -4.469], [-2.492, 1.439, -3.657], [-4.984, -2.878, -3.657], [0.0, 5.755, -3.657], [0.0, 2.878, -3.064], [-2.492, -1.439, -3.064], [-4.984, 2.878, -3.064], [-6.72, 0.128, -2.24], [-1.736, 2.75, -2.24], [-6.498, -2.878, -2.24], [-1.736, 0.128, -2.24], [-4.228, -1.567, -2.24], [-1.513, 5.755, -2.24], [-4.228, 4.445, -2.24], [-6.72, 2.75, -2.24], [-4.005, 1.439, -2.24], [-4.984, 0.0, -1.417], [-7.476, -4.316, -1.417], [-2.492, 4.316, -1.417], [-2.492, 1.439, -0.823], [-4.984, 5.755, -0.823], [-7.476, 1.439, -0.823], [-0.757, 1.311, 0.0], [-5.741, -1.311, 0.0], [-0.979, 4.316, 0.0], [-3.249, 5.627, 0.0], [-0.757, 7.322, 0.0], [-3.471, 0.0, 0.0], [-5.741, 1.311, 0.0], [-3.249, 3.006, 0.0], [-5.963, 4.316, 0.0], [0.0, 2.878, 0.823], [-2.492, -1.439, 0.823], [-4.984, 2.878, 0.823], [-4.984, 0.0, 1.417], [-7.476, -4.316, 1.417], [-2.492, 4.316, 1.417], [-4.228, 1.567, 2.24], [-6.72, -0.128, 2.24], [-4.005, -1.439, 2.24], [-6.72, -2.75, 2.24], [-1.736, -0.128, 2.24], [-6.498, 2.878, 2.24], [-1.736, 5.884, 2.24], [-4.228, 4.188, 2.24], [-1.513, 2.878, 2.24], [-2.492, 1.439, 3.064], [-4.984, -2.878, 3.064], [0.0, 5.755, 3.064], [0.0, 2.878, 3.657], [-2.492, -1.439, 3.657], [-4.984, 2.878, 3.657], [-5.747, -1.573, 4.483], [-3.248, 0.129, 4.498], [-5.956, 1.44, 4.496], [-0.751, 7.074, 4.49], [-5.75, 4.441, 4.494], [-0.98, 1.444, 4.504], [-3.243, 2.752, 4.49], [-0.749, 4.439, 4.48], [-3.476, 5.759, 4.48], [-4.988, -0.01, 5.303], [-7.478, -4.31, 5.338], [-2.49, 4.327, 5.288], [-2.5, 1.456, 5.904], [-5.006, -2.897, 5.888], [0.037, 5.763, 5.899], [-1.704, 5.612, 6.669], [-4.253, -1.302, 6.705], [-4.011, 4.307, 6.72], [-1.506, 0.004, 6.738], [-6.494, 0.004, 6.746], [-4.222, 1.348, 6.757], [-6.732, 3.014, 6.779], [-6.717, -2.994, 6.777], [-1.722, 2.991, 6.783], [-2.491, 7.173, 7.411], [-7.467, -1.431, 7.613], [-4.992, 2.912, 7.639], [-4.983, 0.061, 8.128], [-2.42, 4.308, 8.117], [-0.057, 8.589, 8.219], [-3.226, 5.891, 8.759], [-3.214, -0.085, 8.9], [-6.005, -1.381, 9.001], [-5.702, 1.575, 9.003], [-1.006, 7.112, 9.046], [-5.782, 4.208, 9.019], [-0.763, 4.221, 9.056], [-3.501, 3.022, 9.069], [-0.768, 1.514, 9.088], [-4.983, -2.861, 9.425], [-2.559, 1.592, 9.787], [-7.359, 1.433, 9.939], [-2.648, -1.391, 10.158], [-7.399, -1.387, 10.566], [-4.954, 2.68, 10.695], [-4.194, -2.136, 10.922], [-3.9, 1.172, 11.1], [-6.744, 2.782, 11.16], [-6.94, 0.187, 11.377], [-1.655, 2.585, 11.336], [-1.897, -0.79, 11.693], [-6.708, -2.851, 11.705], [-1.066, 0.889, 12.058], [-4.184, 3.631, 12.163], [-4.153, 5.502, 12.519], [-2.382, 5.387, 12.98], [-3.825, 0.894, 13.021], [-7.1, 2.92, 13.052], [-6.405, 0.425, 13.308], [-2.384, 3.302, 13.391], [-2.336, -1.257, 13.658], [-6.383, -3.08, 13.743], [-4.872, 3.183, 14.308], [-4.868, -1.198, 14.524], [-1.26, 1.01, 14.497], [-1.047, 5.312, 14.587], [-3.7, 5.313, 15.474], [-3.697, 1.027, 15.509], [-7.436, -1.138, 15.51], [-7.365, 3.171, 15.543], [-2.432, 3.17, 16.279], [-6.146, 1.001, 16.327], [-2.413, -1.159, 16.364], [-6.169, -3.313, 16.351], [-4.924, -1.151, 17.293], [-1.183, 1.015, 17.303], [-4.896, 3.165, 17.27], [-1.168, 5.323, 17.283], [-3.664, 1.016, 18.2], [-7.415, -1.139, 18.213], [-3.657, 5.332, 18.197], [-7.398, 3.161, 18.229], [-6.155, -3.314, 19.11], [-2.408, -1.149, 19.139], [-6.159, 1.013, 19.11], [-2.42, 3.183, 19.106], [-4.916, -1.16, 20.017], [-1.148, 1.03, 20.048], [-4.906, 3.191, 20.026], [-1.164, 5.333, 20.062], [-7.388, 3.179, 20.981], [-3.653, 5.344, 20.953], [-7.411, -1.138, 20.949], [-3.662, 1.028, 20.888]]}}], "notes_on_the_results": {"notes": ["in cell 1 one or more of the contact's atoms have at least four O neighbours, as in their oxide, which the mixed layer's thickness can miss; the barrier is that of this reacted interface", "in cell 1 the two interfaces together hold much more O than the semiconductor's formula gives, as the search could add and remove atoms; a real contact with less O to draw on could have another barrier", "at electron barriers under 0.27 eV the Fermi level is inside r²SCAN's own conduction band, whose electrons may hold the barrier up", "a negative interface energy may mean that the two crystals gain by reacting, or may come from where a free chemical potential was put in its range. The barrier is that of the arrangements found, and another search could give a different one", "the search could add or remove atoms at the chemical potentials given, as if from a reservoir, and the interface energy includes what that gained; had the two crystals been their only source, with pure elements left over, the same cells would give 1.29 J/m², or less if those elements reacted in turn"]}, "run_times": ["structure search with the learned potential PET-MAD (202 atoms): 899 s on 16 vCPUs (AMD EPYC).", "r²SCAN relaxation in our DFT code (202 atoms): 378 s on 16 vCPUs (Intel Xeon).", "r²SCAN single point in our DFT code (202 atoms): 2,251 s on 16 vCPUs (Intel Xeon)."]}